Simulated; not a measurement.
{"formula": "Mg4Ta2O9", "space_group": "P-3c1", "property": "barrier to an ion's migration", "of": {"ion": "Mg", "charge": 2, "mechanism": "interstitial", "path": "the easiest"}, "method": {"name": "r²SCAN in a supercell, on paths from nudged elastic bands in the learned potential PET-MAD", "program": "The DFT code, with UPET 0.3.1 and ASE 3.30 for the paths", "known_error": "For insulators' own interstitials we have compared only four barriers with measurements, and plain r²SCAN was 0.2 to 0.4 eV too low for F in three fluorites, and 0.06 for Ag in AgBr; the highest of those barriers is about 1.0 eV."}, "notes": ["The barrier is the least energy, above the lowest form of one isolated interstitial, at which the hops that were found join into an endless path. The energy to make the interstitial, its binding to other defects, and zero-point motion are left out.", "The supercell has 90 atoms and repeats every 8.9 Å, with the crystal's lattice held. The interstitial is made by adding Mg²⁺, against a uniform background charge, so no polaron goes with it.", "The potential's own figures, the hops' lengths and the size corrections come from structures that the learned potential PET-MAD relaxed and DFT didn't. The potential was trained on r²SCAN, and has no notion of charge.", "Each energy has its own size correction, for the strain between the defect and its periodic copies, which the potential finds in a cell of 270 atoms.", "The search follows a limited number of forms and hops, and can miss a lower path.", "Fixed settings of the search for hops, unless a run says otherwise: BFGS relaxes the defect's forms to 0.015 eV/Å or for 150 steps, whichever comes first. Each hop is first relaxed halfway along, in up to 5 of the roomiest ways past the atoms in between. Only hops that may bear on a barrier, and a few more, get a band, by one of those ways. Another way gets one only if its middle lies below that band's top, so a lower way can be missed. A band starts with 5 to 9 images between its ends, and has springs of 1 eV/Å² and the improved tangent. FIRE moves it to 0.3 eV/Å or for 25 steps, and then, with its top image climbing and looser limits for the others, to 0.04 eV/Å or for 80 steps. A band that passes a resting place is split there. A top image that hasn't settled is then moved on its own, by BFGS. A hop is given up if its ends relax to other places, if over 0.12 eV/Å is left on its top image, or if an atom jumps over 2.2 Å between images. In a larger cell BFGS relaxes each form and saddle to 0.01 eV/Å or for 110 steps, with a saddle kept from moving along its unstable mode, or along its band if none is found. It counts as lost there if its fastest atom's distance to one of its 4 nearest neighbours changes by over 0.3 Å. Any band still running 120 minutes into the search is stopped, and so is any relaxation at 180 minutes.", "Fixed settings of the denser bands in PET-MAD: up to 12 hops that still have no saddle, and may decide the easiest path or the barrier that was asked for, get such bands from two starts, and keep the lower. Those have 7 to 35 images between their ends, whatever number the run has set, and springs of 5 eV/Å². FIRE moves them whole for up to 250 steps, and only then do their top images climb, by BFGS. They are given up 220 minutes into the search, and in this potential the search's other two limits on time are 180 minutes longer than usual.", "Fixed settings of DFT's correction of a hop: it takes up to 10 quasi-Newton steps, which start from the potential's force constants and move no atom over 0.2 Å. They end once the next is predicted to change the energy by under 0.02 eV, or 0.06 after the last that is allowed, and that change is added. A saddle whose first forces reach 0.15 eV/Å (rms) is also tested by a step off it, if any step is left.", "The values leave out spin–orbit coupling.", "The remaining notes are on the crystal's structure and ground state.", "In a wide-gap oxide of Ti, V, Nb, Ta, Mo or W, the gap in r²SCAN is typically 0 to 15% below the measured edge of absorption, by our tests."], "values": {"barrier_eV": 2.14, "path_crosses_the_crystal": "in the ab plane", "hops_calculated_in_DFT": [{"between": "two like interstitial sites", "atoms_move_in_step": false, "atoms_move_by_Å": [2.99, 1.97], "saddle_above_the_lowest_form_eV": 2.14}], "neighbours_of_the_ion_that_moves_farthest": {"at_the_limiting_saddle": "2 O at 1.83 Å, 4 more O at 2.17 to 2.54 Å and 2 Ta at 2.70 to 2.82 Å", "nearest_other_atom_there": "Mg at 2.71 Å", "nearest_O_there_had_they_not_moved": "1.39 to 1.65 Å"}, "size_correction_in_the_barrier_eV": 0.14, "by_the_learned_potential_alone": {"barrier_eV": 2.04, "energies_along_the_limiting_hop_without_size_correction_eV": [0.0, 0.45, 0.46, 1.01, 1.64, 1.9, 1.53, 0.52, 0.01], "limiting_hop_bows_by_Å": 0.0}}, "structure": {"cell": {"a": 5.156, "c": 14.03}, "sites": [["Mg", "4d", "1/3", "2/3", 0.0162], ["Mg", "4d", "1/3", "2/3", 0.3094], ["Ta", "4c", 0, 0, 0.1426], ["O", "6f", 0.2885, 0, 0.25], ["O", "12g", 0.0287, 0.3467, 0.9153]], "relaxed_in": "r²SCAN", "starting_structure": "a measured one from the Crystallography Open Database"}, "ground_state": {"method": "r²SCAN", "program": "dft", "energy_above_hull_meV_per_atom": 0, "magnetic_order": "none"}, "notes_on_the_results": {"notes": ["As the potential relaxes it, without DFT, the interstitial is at (0.33, 0.67, 0.17), with 6 O at 2.04 Å, 3 Ta at 3.05 Å, 2 Mg at 2.41 to 2.48 Å and 3 more Mg at 3.01 Å.", "On the potential's interstitial and saddle, r²SCAN found forces of 0.20 eV/Å (rms). Relaxing them in r²SCAN moved atoms by up to 0.05 Å. That took 1 step for the interstitial and 1 step for the saddle.", "Of 12 candidate hops, the potential has a finished band for 9. With no correction for the cell's size, it has the limiting hop's top at 1.90 eV. The lowest hops that this calculation left to the potential are one in which 2 atoms move, but not in step, by 3.95 and 2.14 Å, with its top at 3.72 eV by a path that bows 2.8 Å; one in which 2 atoms move together, by 2.99 and 2.99 Å, at 3.75 eV. Those with no finished band include one in which 2 atoms move, by 5.04 and 1.97 Å, whose roughly relaxed middle lies at 3.48 eV.", "No barrier is given for all three directions, since the search in the learned potential failed to reach the saddle of a hop that may decide the barrier, and a second search, in PET-OMat, gave no sound path either.", "In the supercell the potential has 1.90 eV for the saddle that limits its own easiest path, and on the same structures, with no atom moved, a second potential, PET-OMat, has 2.08 eV."]}, "run_times": {"this_property": ["The learned potential PET-MAD, relaxations and nudged elastic bands for an interstitial's hops, then single points of the smaller cell in PET-OMat (91 atoms, at least 9 paths, minima and saddles relaxed again with 271 atoms): 3.2 h on 16 vCPUs (AMD EPYC).", "The learned potential PET-MAD, finite-difference Hessian to precondition DFT's steps, 2 runs (91 atoms): 75 s to 1.8 min each on 4 vCPUs.", "r²SCAN single point, 5 runs (91 atoms, 1 k-point, charged cell): 20 to 26 s each on 4 vCPUs (AMD EPYC), summing to 1.9 min.", "Together these used 51 vCPU-hours."]}}